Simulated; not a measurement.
{"series": "Pt(CH2CHCH2)* → Pt* + CH2CHCH2*, on the clean faces of conductors", "what_changes": "the face", "about": "These values are gathered from the members' own records, and the series may have further members that aren't given here. A pair of members is compared in the methods that have both. The methods disagree on it if two put it in opposite orders, each by more than any stated margin, and it's otherwise too close to tell if one is within that margin. Signs are counted likewise. A percentage is null where the mean size is within the margin. Agreement between methods doesn't show that they're right.", "quantities": [{"quantity": "the reaction's energy, in eV", "methods_and_checks": ["Plane-wave PAW DFT. rev-vdW-DF2 made the structures and vibrations, from starts that learned potentials proposed, and r²SCAN+rVV10, optB88-vdW and RPBE are single points on those structures. optB88-vdW is close kin to rev-vdW-DF2, so their agreement shows little, and RPBE has no dispersion, so it binds large fragments too weakly. A star marks what is adsorbed. Each fragment is alone in its cell on a clean face, where a film that grows is crowded and rough. Energies are electronic, with no zero-point energy unless they say so. Against 9 binding energies of H, O and small molecules on Ru, Rh and Ir, derived from measurements, the mean absolute error was 0.33 eV (29% of the mean size) in rev-vdW-DF2, 0.49 (43%) in r²SCAN+rVV10, 0.33 (29%) in optB88-vdW and 0.29 (25%) in RPBE. In rev-vdW-DF2, all of them were too strong. RPBE's error is mostly that of NH₃ and two alkanes, which it binds too weakly or not at all. In rev-vdW-DF2, 7 differences between them of over 0.2 eV (0.61 on average) were 25% off, and 100% had the right sign. So rev-vdW-DF2 missed our pass mark (0.2 eV and 25%, with differences under 50% off and 85% right in sign). Trends between faces are barely tested. No measured case had a halogen, a precursor or a large ligand, or was on Mo or a compound. In all 26 whole reactions that were checked against tabulated enthalpies (of metal halides, carbonyls and RuO₄), all four methods put the way from the gaseous precursor to the film too far uphill, by a mean 1.6 to 1.9 eV a molecule (47% to 57% of the mean size). Their spread doesn't show this error, and how it's shared among the steps is unknown."], "members": [{"member": "Pt(111)", "rev-vdW-DF2": 0.34, "r²SCAN+rVV10": 0.28, "optB88-vdW": 0.37, "RPBE": 0.58}, {"member": "PtSi(011)", "rev-vdW-DF2": 0.33, "r²SCAN+rVV10": 0.31, "optB88-vdW": 0.36, "RPBE": 0.4}], "agreement": {"margin": 0.05, "all methods but RPBE": {"on_each_member's_sign": {"agree": 2, "disagree": 0}, "on_each_pair's_order": {"agree": 0, "disagree": 0, "too_close_to_tell": 1}}, "all methods": {"on_each_member's_sign": {"agree": 2, "disagree": 0}, "on_each_pair's_order": {"agree": 0, "disagree": 0, "too_close_to_tell": 1}}, "r²SCAN+rVV10 against rev-vdW-DF2": {"on_each_member's_sign": {"agree": 2, "disagree": 0}, "on_each_pair's_order": {"agree": 0, "disagree": 0, "too_close_to_tell": 1}, "mean_difference": -0.04, "mean_absolute_difference_as_percent_of_the_mean_size": 11.9, "mean_absolute_difference_in_changes_between_members_as_percent_of_their_mean_size": null}, "optB88-vdW against rev-vdW-DF2": {"on_each_member's_sign": {"agree": 2, "disagree": 0}, "on_each_pair's_order": {"agree": 0, "disagree": 0, "too_close_to_tell": 1}, "mean_difference": 0.03, "mean_absolute_difference_as_percent_of_the_mean_size": 9.0, "mean_absolute_difference_in_changes_between_members_as_percent_of_their_mean_size": null}, "RPBE against rev-vdW-DF2": {"on_each_member's_sign": {"agree": 2, "disagree": 0}, "on_each_pair's_order": {"agree": 0, "disagree": 0, "too_close_to_tell": 1}, "mean_difference": 0.155, "mean_absolute_difference_as_percent_of_the_mean_size": 46.3, "mean_absolute_difference_in_changes_between_members_as_percent_of_their_mean_size": null}}}, {"quantity": "the barrier, as the rise from the reactants to the highest of them, the top and the products, in eV", "methods_and_checks": ["Plane-wave PAW DFT. rev-vdW-DF2 made the structures and vibrations, from starts that learned potentials proposed, and r²SCAN+rVV10, optB88-vdW and RPBE are single points on those structures. optB88-vdW is close kin to rev-vdW-DF2, so their agreement shows little, and RPBE has no dispersion, so it binds large fragments too weakly. A star marks what is adsorbed. Each fragment is alone in its cell on a clean face, where a film that grows is crowded and rough. Energies are electronic, with no zero-point energy unless they say so. Against 15 barriers of small molecules on Ru, Rh, Ir and NiAl, derived from measurements (three are those of functionals that match molecular beams, one of them RPBE), the mean absolute error was 0.41 eV (46% of the mean size) in rev-vdW-DF2, 0.50 (55%) in r²SCAN+rVV10, 0.35 (39%) in optB88-vdW and 0.16 (18%) in RPBE. On average rev-vdW-DF2 put the 7 from the gas 0.56 eV (77%) too low, the 5 splittings on the surface 0.29 eV (31%) too low and the 3 recombinations 0.28 eV (22%) too high. In rev-vdW-DF2, 29 differences between them of over 0.2 eV (0.87 on average) were 58% off, and 86% had the right sign. So rev-vdW-DF2 missed our pass mark (0.2 eV and 25%, with differences under 50% off and 85% right in sign). RPBE met it. Trends between faces are barely tested. No measured case had a halogen, a precursor or a large ligand, or was on Mo or a silicide. In all 26 whole reactions that were checked against tabulated enthalpies (of metal halides, carbonyls and RuO₄), all four methods put the way from the gaseous precursor to the film too far uphill, by a mean 1.6 to 1.9 eV a molecule (47% to 57% of the mean size). Their spread doesn't show this error, and how it's shared among the steps is unknown."], "members": [{"member": "Pt(111)", "rev-vdW-DF2": 0.72, "r²SCAN+rVV10": 0.65, "optB88-vdW": 0.77, "RPBE": 1.02}, {"member": "PtSi(011)", "rev-vdW-DF2": 0.5, "r²SCAN+rVV10": 0.51, "optB88-vdW": 0.52, "RPBE": 0.54}], "agreement": {"margin": 0.05, "all methods but RPBE": {"on_each_member's_sign": {"agree": 2, "disagree": 0}, "on_each_pair's_order": {"agree": 1, "disagree": 0}}, "all methods": {"on_each_member's_sign": {"agree": 2, "disagree": 0}, "on_each_pair's_order": {"agree": 1, "disagree": 0}}, "r²SCAN+rVV10 against rev-vdW-DF2": {"on_each_member's_sign": {"agree": 2, "disagree": 0}, "on_each_pair's_order": {"agree": 1, "disagree": 0}, "mean_difference": -0.03, "mean_absolute_difference_as_percent_of_the_mean_size": 6.6, "mean_absolute_difference_in_changes_between_members_as_percent_of_their_mean_size": 36.4}, "optB88-vdW against rev-vdW-DF2": {"on_each_member's_sign": {"agree": 2, "disagree": 0}, "on_each_pair's_order": {"agree": 1, "disagree": 0}, "mean_difference": 0.035, "mean_absolute_difference_as_percent_of_the_mean_size": 5.7, "mean_absolute_difference_in_changes_between_members_as_percent_of_their_mean_size": 13.6}, "RPBE against rev-vdW-DF2": {"on_each_member's_sign": {"agree": 2, "disagree": 0}, "on_each_pair's_order": {"agree": 1, "disagree": 0}, "mean_difference": 0.17, "mean_absolute_difference_as_percent_of_the_mean_size": 27.9, "mean_absolute_difference_in_changes_between_members_as_percent_of_their_mean_size": 118.2}}}]}